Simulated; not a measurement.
{"material": "TiSi on GaP(001)", "family": "semiconductors under one contact", "design": {"semiconductor": "GaP", "face": "(001)", "contact": "TiSi"}, "name": "TiSi on GaP(001)", "semiconductor": "GaP", "semiconductor_face": "(001)", "contact": "TiSi", "contact_structure": "FeB type", "contact_space_group": "Pnma", "spin": "none, so any magnetic order is left out", "terminating_element": null, "segregated_element": null, "method": "Periodic cells of alternating semiconductor and contact, each with two interfaces and its own orientation of the contact, which takes the strain. The learned potential PET-MAD chose each cell's endings and arrangement. Our DFT code then relaxed all but the semiconductor's middle in r²SCAN (PAW, 480 eV). A barrier joins r²SCAN's Fermi level to the bulk's HSE06 band edges through the electrostatic potential in that middle, with spin–orbit coupling in the valence edge. It and the interface energy are means of the cell's two interfaces. The interface energy is against the bulk semiconductor and the strained contact, whose strain energy is the learned potential's, at the chemical potentials given, which are in the middle of any range that is left free, and against the pure element for any added atoms. That with no reservoir has each cell at the potentials that favour it least, of those that the two crystals allow. A relaxation has settled once its forces are under 0.12 eV/Å and the next step promises under 0.03 eV, or once they are under 0.35 eV/Å and two steps have gained under 0.03 eV.", "check_against_measurements": {"summary": "The calculated electron barriers were compared with 84 published values, for cleanly laid metals and a few silicides on 16 semiconductors, and their difference between two semiconductors under one contact was 0.42 eV off (root mean square), or 0.38 eV without two partly finished cases. Diamond, SiC, GaN and ZnO were then set aside, as their barriers had been 0.6 to 1.2 eV off in separate checks of changing the contact, and on the other eleven it was 0.30 eV off, against 0.58 eV for predicting none, with barriers that were 0.16 eV too low on average, and nearly 0.4 eV on ZnS, ZnTe and CdTe. The difference between two contacts on one III–V crystal was worse than predicting none, and so was that between two nitrides or other such compounds on Si or Ge. On Ge, counting a later comparison, six of the seven contacts that were calculated under 0.35 eV measure 0.49 to 0.60. The ordered alloys, InAs, GaSb, AlSb, AlP, BP, BAs, BeTe, CdSe, the polar faces of CdS, compound contacts on any of these but Si and Ge, hole barriers, interface energies and the effect of changing the face are unchecked.", "properties": {"electron barrier": {"bar": "missed, with an error in a change of 0.42 eV, against a bar of 0.40 and 1.50 for predicting no change, once two partly finished cases are counted", "least_change_taken_as_resolved": "0.45 eV"}}, "failed": {"a barrier's change between two contacts on one III–V crystal": "an error in a change of 0.22 eV, against a bar of 0.40 and 0.17 for predicting no change", "a barrier's change between two nitrides or other such compounds on Si or Ge": "an error in a change of 0.36 eV, against a bar of 0.40 and 0.26 for predicting no change"}}, "notes": ["every interface is clean and at 0 K; the search lets the outer 3 to 4 Å of each crystal mix, which for a reactive metal can take up most or all of the contact, as that may be only 11 Å thick", "the search is short and can miss the lowest arrangement, and the barriers have no image lowering or band bending", "the k-mesh is shifted to leave out the zone's centre, so states at a band's very edge aren't sampled; a negative barrier means that the Fermi level lies in the band, and its size is rough", "VASP supplied the band edges' small steps from the k-mesh to the true extrema, and the spin–orbit shift"], "caution": "Some of these results are doubtful; see the notes after them.", "electron_barrier_eV": 1.07, "hole_barrier_eV": 1.16, "hse06_band_gap_eV": 2.23, "interface_energy_J_per_m2": 0.67, "interface_energy_with_no_reservoir_J_per_m2": 1.93, "values_are": "means over the cells", "cells_without_a_result": 0, "barrier_standard_error_eV": 0.17, "barrier_standard_error_is": "from the difference between a cell's two interfaces", "chemical_potentials_against_the_elements_eV": {"Ga": -0.53, "P": -0.53, "Ti": -0.8, "Si": -0.8}, "cells": [{"contact_face": "(100)", "contact_strains_percent": [3.6, -5.1], "area_angstrom2": 89.1, "formula": "Ga48P54Si30Ti44", "electron_barrier_eV": 1.2, "hole_barrier_eV": 1.03, "interface_energy_J_per_m2": 0.8, "rough_electron_barriers_at_the_semiconductors_upper_and_lower_faces_from_the_field_in_its_middle_eV": [1.48, 0.92], "depth_of_the_deepest_atom_whose_bonding_differs_from_the_bulks_angstrom": 4.1, "k_mesh": [4, 4, 1], "largest_force_eV_per_angstrom": 0.112, "relaxation_settled": true, "thickest_mixed_layer_angstrom": 1.6, "contact_atoms": 74, "contact_atoms_over_3.6_angstrom_from_the_semiconductors": 40, "structure_from_the_learned_potential": {"lattice_angstrom": [[3.854, 7.707, 0.0], [-7.707, 7.707, 0.0], [-0.133, -2.743, 35.462]], "species": ["Si", "Si", "Si", "Si", "Si", "Si", "Si", "Si", "Si", "Si", "Ti", "Ti", "Ti", "Ti", "Ti", "Ti", "Ti", "Ti", "Ti", "Ti", "P", "P", "P", "P", "P", "P", "Ga", "Ga", "Ti", "Ti", "Ga", "Ga", "Ga", "Ga", "P", "P", "P", "P", "P", "P", "Ga", "Ga", "Ga", "Ga", "Ga", "Ga", "P", "P", "P", "P", "P", "P", "Ga", "Ga", "Ga", "Ga", "Ga", "Ga", "P", "P", "P", "P", "P", "P", "Ga", "Ga", "Ga", "Ga", "Ga", "Ga", "P", "P", "P", "P", "P", "P", "Ga", "Ga", "Ga", "Ga", "Ga", "Ga", "P", "P", "P", "P", "P", "P", "Ga", "Ga", "Ga", "Ga", "Ga", "Ga", "P", "P", "P", "P", "P", "P", "Ga", "Ga", "Ga", "Ga", "Ga", "Ga", "P", "P", "P", "P", "P", "P", "Ga", "Ga", "Ga", "Ga", "Ga", "Ti", "Ti", "P", "P", "P", "P", "P", "Ga", "P", "Ti", "Ti", "Ti", "Ti", "Ti", "Ti", "Ti", "Ti", "Ti", "Ti", "Si", "Si", "Si", "Si", "Si", "Si", "Si", "Si", "Si", "Si", "Ti", "Ti", "Ti", "Ti", "Ti", "Ti", "Ti", "Ti", "Ti", "Ti", "Si", "Si", "Si", "Si", "Si", "Si", "Si", "Si", "Si", "Si", "Ti", "Ti", "Ti", "Ti", "Ti", "Ti", "Ti", "Ti", "Ti", "Ti"], "cartesian_positions_angstrom": [[0.129, 5.231, -13.982], [3.284, 6.798, -13.925], [-5.242, 8.386, -13.849], [-2.963, 3.713, -13.82], [-2.132, 9.948, -13.764], [-0.707, 3.157, -13.356], [0.074, 9.263, -13.351], [-3.02, 7.78, -13.305], [-5.339, 12.413, -13.312], [-6.071, 6.209, -13.199], [1.082, 7.059, -12.634], [0.383, 0.99, -12.447], [-4.233, 10.258, -12.421], [-1.943, 5.578, -12.446], [-1.03, 11.697, -12.097], [-2.139, 2.22, -11.559], [0.731, 4.146, -11.515], [-1.437, 8.515, -11.489], [-4.671, 7.338, -11.442], [-3.956, 13.388, -11.412], [2.532, 7.731, -10.979], [-0.348, 6.286, -10.599], [-3.614, 5.471, -10.444], [-3.772, 9.298, -10.198], [0.244, 2.24, -10.168], [-0.198, 10.098, -10.116], [-2.024, 13.314, -9.602], [1.817, 5.741, -9.389], [-3.988, 11.549, -9.305], [-7.567, 7.708, -9.163], [-1.907, 5.747, -8.874], [-1.981, 2.031, -8.833], [-1.911, 9.558, -8.663], [-5.654, 9.554, -8.618], [1.882, 7.63, -7.649], [-1.972, 11.677, -7.615], [-5.798, 7.486, -7.469], [1.992, 3.94, -7.471], [-1.872, 3.886, -7.454], [-1.946, 7.621, -7.434], [-0.049, -0.012, -6.108], [0.036, 3.857, -6.107], [0.005, 7.693, -6.115], [-3.856, 3.875, -6.157], [-3.865, 7.697, -6.09], [-3.816, 11.583, -6.088], [0.0, 1.927, -4.769], [0.0, 5.781, -4.769], [0.0, 9.634, -4.769], [-3.854, 5.781, -4.769], [-3.854, 9.634, -4.769], [-3.854, 13.488, -4.769], [-5.781, 5.781, -3.406], [-5.781, 9.634, -3.406], [1.927, 5.781, -3.406], [-1.927, 1.927, -3.406], [-1.927, 5.781, -3.406], [-1.927, 9.634, -3.406], [-5.781, 7.708, -2.044], [1.927, 3.854, -2.044], [1.927, 7.708, -2.044], [-1.927, 3.854, -2.044], [-1.927, 7.708, -2.044], [-1.927, 11.561, -2.044], [-3.854, 3.854, -0.681], [-3.854, 7.708, -0.681], [-3.854, 11.561, -0.681], [0.0, 0.0, -0.681], [0.0, 3.854, -0.681], [0.0, 7.708, -0.681], [-3.854, 5.781, 0.681], [-3.854, 9.634, 0.681], [-3.854, 13.488, 0.681], [0.0, 1.927, 0.681], [0.0, 5.781, 0.681], [0.0, 9.634, 0.681], [1.927, 9.634, 2.044], [-1.927, 5.781, 2.044], [-1.927, 9.634, 2.044], [-5.781, 5.781, 2.044], [-5.781, 9.634, 2.044], [1.927, 5.781, 2.044], [-1.927, 3.854, 3.406], [-1.927, 7.708, 3.406], [-1.927, 11.561, 3.406], [-5.781, 7.708, 3.406], [1.927, 3.854, 3.406], [1.927, 7.708, 3.406], [0.0, 0.0, 4.769], [0.0, 3.854, 4.769], [0.0, 7.708, 4.769], [-3.854, 3.854, 4.769], [-3.854, 7.708, 4.769], [-3.854, 11.561, 4.769], [-0.006, 1.911, 6.137], [-0.062, 5.807, 6.12], [0.012, 9.623, 6.15], [-3.864, 5.802, 6.121], [-3.878, 9.6, 6.124], [-3.776, 13.5, 6.14], [1.924, 5.8, 7.345], [-1.95, 9.598, 7.469], [-5.799, 9.495, 7.509], [-1.996, 5.868, 7.527], [-1.903, 1.963, 7.538], [-5.688, 5.815, 7.596], [-5.72, 11.537, 8.633], [-1.826, 11.486, 8.83], [1.95, 7.66, 8.823], [-2.001, 3.946, 8.859], [-2.054, 7.787, 9.028], [-5.736, 7.688, 9.075], [0.109, 4.371, 9.822], [-3.862, 12.11, 9.912], [-3.883, 14.629, 10.075], [0.007, 7.394, 10.138], [-3.927, 7.768, 10.809], [-1.782, 10.342, 10.994], [-2.61, 3.891, 11.278], [0.354, 9.399, 11.708], [-4.094, 10.458, 11.746], [-1.005, 12.349, 11.857], [-1.77, 6.014, 11.875], [-0.343, 3.268, 11.899], [0.89, 5.664, 11.94], [-4.136, 14.886, 12.395], [-3.127, 12.577, 12.984], [-0.663, 7.726, 13.095], [-3.791, 6.334, 13.09], [-1.459, 1.538, 13.119], [-6.064, 10.945, 13.144], [-0.299, 10.839, 13.887], [-3.391, 9.329, 13.895], [-1.07, 4.686, 13.963], [2.027, 6.272, 14.148], [-6.476, 7.802, 14.173], [-5.395, 5.6, 14.902], [-2.312, 7.177, 14.924], [0.042, 2.491, 14.947], [-4.582, 11.818, 14.939], [0.795, 8.651, 14.949], [-2.366, 11.151, 15.386], [-3.16, 5.0, 15.402], [-5.408, 9.667, 15.466], [-0.103, 6.528, 15.494], [3.013, 8.11, 15.589], [-3.57, 13.617, 16.393], [-2.073, 2.833, 16.34], [-4.371, 7.449, 16.363], [1.032, 4.355, 16.372], [-1.296, 8.998, 16.346], [-3.944, 10.537, 17.356], [1.394, 7.426, 17.389], [-0.904, 12.059, 17.333], [-7.022, 8.996, 17.38], [-1.695, 5.881, 17.366], [-5.074, 12.737, 18.237], [0.296, 9.645, 18.215], [-5.824, 6.575, 18.252], [-0.479, 3.473, 18.227], [-2.758, 8.111, 18.231], [-1.898, 10.236, 18.851], [3.506, 7.153, 18.824], [-2.706, 4.058, 18.829], [-4.957, 8.708, 18.848], [0.395, 5.589, 18.824], [-2.978, 12.448, 19.697], [-1.514, 1.626, 19.684], [-3.755, 6.291, 19.737], [-6.084, 10.903, 19.678], [-0.703, 7.805, 19.712], [-3.361, 9.363, 20.745], [2.008, 6.259, 20.666], [-0.31, 10.882, 20.735], [-6.459, 7.82, 20.694], [-1.108, 4.71, 20.677]]}, "structure_relaxed_in_r2scan": {"lattice_angstrom": [[3.854, 7.707, 0.0], [-7.707, 7.707, 0.0], [-0.082, -2.562, 35.477]], "species": ["Si", "Si", "Si", "Si", "Si", "Si", "Si", "Si", "Si", "Si", "Ti", "Ti", "Ti", "Ti", "Ti", "Ti", "Ti", "Ti", "Ti", "Ti", "P", "P", "P", "P", "P", "P", "Ga", "Ga", "Ti", "Ti", "Ga", "Ga", "Ga", "Ga", "P", "P", "P", "P", "P", "P", "Ga", "Ga", "Ga", "Ga", "Ga", "Ga", "P", "P", "P", "P", "P", "P", "Ga", "Ga", "Ga", "Ga", "Ga", "Ga", "P", "P", "P", "P", "P", "P", "Ga", "Ga", "Ga", "Ga", "Ga", "Ga", "P", "P", "P", "P", "P", "P", "Ga", "Ga", "Ga", "Ga", "Ga", "Ga", "P", "P", "P", "P", "P", "P", "Ga", "Ga", "Ga", "Ga", "Ga", "Ga", "P", "P", "P", "P", "P", "P", "Ga", "Ga", "Ga", "Ga", "Ga", "Ga", "P", "P", "P", "P", "P", "P", "Ga", "Ga", "Ga", "Ga", "Ga", "Ti", "Ti", "P", "P", "P", "P", "P", "Ga", "P", "Ti", "Ti", "Ti", "Ti", "Ti", "Ti", "Ti", "Ti", "Ti", "Ti", "Si", "Si", "Si", "Si", "Si", "Si", "Si", "Si", "Si", "Si", "Ti", "Ti", "Ti", "Ti", "Ti", "Ti", "Ti", "Ti", "Ti", "Ti", "Si", "Si", "Si", "Si", "Si", "Si", "Si", "Si", "Si", "Si", "Ti", "Ti", "Ti", "Ti", "Ti", "Ti", "Ti", "Ti", "Ti", "Ti"], "cartesian_positions_angstrom": [[0.186, 5.165, -14.038], [3.326, 6.74, -14.019], [-5.162, 8.311, -13.966], [-2.897, 3.648, -13.888], [-2.074, 9.875, -13.812], [-0.641, 3.114, -13.35], [0.14, 9.207, -13.407], [-2.974, 7.699, -13.329], [-5.284, 12.369, -13.374], [-6.019, 6.17, -13.267], [1.125, 6.993, -12.688], [0.456, 0.937, -12.618], [-4.208, 10.172, -12.44], [-1.893, 5.506, -12.498], [-0.959, 11.668, -12.149], [-2.137, 2.204, -11.6], [0.837, 4.12, -11.513], [-1.379, 8.481, -11.504], [-4.69, 7.364, -11.432], [-3.923, 13.385, -11.502], [2.605, 7.77, -11.087], [-0.33, 6.212, -10.626], [-3.623, 5.454, -10.484], [-3.419, 9.105, -10.264], [1.721, 1.929, -10.723], [-0.122, 10.1, -10.174], [-2.08, 13.098, -9.668], [1.898, 5.848, -9.413], [-4.307, 11.314, -9.669], [-7.262, 7.868, -9.517], [-1.936, 5.76, -8.89], [-1.599, 2.023, -8.888], [-1.769, 9.574, -8.645], [-6.371, 9.776, -8.256], [1.906, 7.66, -7.66], [-1.972, 11.668, -7.612], [-5.83, 7.562, -7.473], [2.004, 4.084, -7.461], [-1.879, 3.879, -7.48], [-1.93, 7.626, -7.427], [-0.053, -0.04, -6.145], [-0.006, 3.884, -6.096], [0.038, 7.683, -6.14], [-3.861, 3.874, -6.171], [-3.889, 7.7, -6.127], [-3.799, 11.573, -6.1], [0.0, 1.927, -4.769], [0.0, 5.781, -4.769], [0.0, 9.634, -4.769], [-3.854, 5.781, -4.769], [-3.854, 9.634, -4.769], [-3.854, 13.488, -4.769], [-5.781, 5.781, -3.406], [-5.781, 9.634, -3.406], [1.927, 5.781, -3.406], [-1.927, 1.927, -3.406], [-1.927, 5.781, -3.406], [-1.927, 9.634, -3.406], [-5.781, 7.708, -2.044], [1.927, 3.854, -2.044], [1.927, 7.708, -2.044], [-1.927, 3.854, -2.044], [-1.927, 7.708, -2.044], [-1.927, 11.561, -2.044], [-3.854, 3.854, -0.681], [-3.854, 7.708, -0.681], [-3.854, 11.561, -0.681], [0.0, 0.0, -0.681], [0.0, 3.854, -0.681], [0.0, 7.708, -0.681], [-3.854, 5.781, 0.681], [-3.854, 9.634, 0.681], [-3.854, 13.488, 0.681], [0.0, 1.927, 0.681], [0.0, 5.781, 0.681], [0.0, 9.634, 0.681], [1.927, 9.634, 2.044], [-1.927, 5.781, 2.044], [-1.927, 9.634, 2.044], [-5.781, 5.781, 2.044], [-5.781, 9.634, 2.044], [1.927, 5.781, 2.044], [-1.927, 3.854, 3.406], [-1.927, 7.708, 3.406], [-1.927, 11.561, 3.406], [-5.781, 7.708, 3.406], [1.927, 3.854, 3.406], [1.927, 7.708, 3.406], [0.0, 0.0, 4.769], [0.0, 3.854, 4.769], [0.0, 7.708, 4.769], [-3.854, 3.854, 4.769], [-3.854, 7.708, 4.769], [-3.854, 11.561, 4.769], [-0.013, 1.918, 6.135], [-0.044, 5.801, 6.118], [0.005, 9.625, 6.152], [-3.852, 5.796, 6.104], [-3.875, 9.603, 6.124], [-3.782, 13.5, 6.133], [1.933, 5.818, 7.376], [-1.956, 9.601, 7.489], [-5.801, 9.525, 7.502], [-1.984, 5.877, 7.515], [-1.911, 1.964, 7.544], [-5.689, 5.802, 7.561], [-5.749, 11.547, 8.668], [-1.855, 11.501, 8.82], [1.964, 7.686, 8.855], [-2.046, 3.951, 8.842], [-2.006, 7.758, 9.007], [-5.722, 7.682, 9.017], [0.054, 4.474, 9.773], [-3.869, 12.12, 9.932], [-3.846, 14.647, 10.085], [0.029, 7.354, 10.181], [-3.905, 7.637, 10.7], [-1.662, 10.454, 11.049], [-2.504, 3.991, 11.296], [0.477, 9.503, 11.738], [-3.963, 10.574, 11.823], [-0.921, 12.48, 11.829], [-1.647, 6.101, 11.907], [-0.193, 3.372, 11.871], [0.994, 5.716, 11.986], [-4.013, 14.986, 12.411], [-3.035, 12.693, 13.01], [-0.516, 7.81, 13.086], [-3.695, 6.432, 13.085], [-1.32, 1.653, 13.12], [-5.938, 11.027, 13.189], [-0.204, 10.961, 13.904], [-3.302, 9.412, 13.934], [-0.944, 4.822, 13.996], [2.154, 6.389, 14.179], [-6.337, 7.931, 14.185], [-5.286, 5.715, 14.913], [-2.189, 7.282, 14.917], [0.155, 2.605, 14.968], [-4.468, 11.932, 14.972], [0.913, 8.753, 14.951], [-2.254, 11.273, 15.404], [-3.054, 5.124, 15.407], [-5.299, 9.795, 15.504], [0.012, 6.648, 15.511], [3.13, 8.238, 15.592], [-3.464, 13.755, 16.381], [-1.972, 2.966, 16.315], [-4.258, 7.572, 16.348], [1.145, 4.472, 16.363], [-1.187, 9.11, 16.321], [-3.84, 10.677, 17.38], [1.503, 7.556, 17.39], [-0.794, 12.194, 17.355], [-6.917, 9.132, 17.388], [-1.594, 6.01, 17.382], [-4.972, 12.868, 18.218], [0.402, 9.767, 18.188], [-5.712, 6.699, 18.227], [-0.374, 3.599, 18.207], [-2.651, 8.239, 18.206], [-1.782, 10.344, 18.828], [3.623, 7.272, 18.797], [-2.588, 4.163, 18.811], [-4.843, 8.814, 18.827], [0.506, 5.707, 18.804], [-2.865, 12.552, 19.634], [-1.394, 1.727, 19.634], [-3.626, 6.387, 19.667], [-5.975, 11.008, 19.627], [-0.59, 7.912, 19.66], [-3.258, 9.48, 20.704], [2.126, 6.407, 20.63], [-0.196, 10.988, 20.699], [-6.353, 7.95, 20.666], [-0.999, 4.828, 20.656]]}}, {"contact_face": "(011)", "contact_strains_percent": [-1.3, -6.3], "area_angstrom2": 74.3, "formula": "Ga45P51Si32Ti42", "electron_barrier_eV": 0.95, "hole_barrier_eV": 1.29, "interface_energy_J_per_m2": 0.55, "rough_electron_barriers_at_the_semiconductors_upper_and_lower_faces_from_the_field_in_its_middle_eV": [1.12, 0.77], "k_mesh": [4, 4, 1], "largest_force_eV_per_angstrom": 0.096, "relaxation_settled": true, "thickest_mixed_layer_angstrom": 0.7, "contact_atoms": 74, "contact_atoms_over_3.6_angstrom_from_the_semiconductors": 48, "structure_from_the_learned_potential": {"lattice_angstrom": [[3.854, 7.707, 0.0], [-7.707, 3.854, 0.0], [2.238, -3.119, 40.094]], "species": ["Ti", "Ti", "Ti", "Ti", "Si", "Si", "Si", "Si", "Si", "Si", "Si", "Si", "Ti", "Ti", "Ti", "Ti", "Ti", "Ti", "Ti", "Ti", "P", "P", "P", "P", "Ti", "P", "P", "Ga", "Ga", "Ga", "Ga", "Ga", "P", "P", "P", "P", "P", "Ga", "Ga", "Ga", "Ga", "Ga", "P", "P", "P", "P", "P", "Ga", "Ga", "Ga", "Ga", "Ga", "P", "P", "P", "P", "P", "Ga", "Ga", "Ga", "Ga", "Ga", "P", "P", "P", "P", "P", "Ga", "Ga", "Ga", "Ga", "Ga", "P", "P", "P", "P", "P", "Ga", "Ga", "Ga", "Ga", "Ga", "P", "P", "P", "P", "P", "Ga", "Ga", "Ga", "Ga", "Ga", "P", "P", "P", "P", "P", "Ga", "Ga", "Ga", "Ga", "Ga", "P", "P", "P", "P", "P", "Ga", "Ga", "Ga", "Ga", "Ga", "Ti", "P", "P", "P", "P", "P", "Ti", "Ti", "Ti", "Ti", "Ti", "Ti", "Ti", "Ti", "Si", "Si", "Si", "Si", "Si", "Si", "Si", "Si", "Ti", "Ti", "Ti", "Ti", "Ti", "Ti", "Ti", "Ti", "Si", "Si", "Si", "Si", "Si", "Si", "Si", "Si", "Ti", "Ti", "Ti", "Ti", "Ti", "Ti", "Ti", "Ti", "Si", "Si", "Si", "Si", "Si", "Si", "Si", "Si", "Ti", "Ti", "Ti", "Ti"], "cartesian_positions_angstrom": [[0.3, 1.521, -17.361], [-4.196, 5.466, -17.351], [1.542, 7.334, -17.313], [-1.616, 7.285, -17.316], [-5.948, 7.289, -16.573], [-1.891, 4.75, -16.571], [-0.2, 9.228, -16.566], [-3.838, 10.533, -16.53], [-5.774, 4.022, -15.987], [-1.774, 1.679, -15.95], [-3.725, 7.548, -15.864], [-0.036, 5.969, -15.722], [-3.5, 3.455, -15.019], [2.249, 5.393, -14.98], [-0.272, 3.504, -14.974], [-2.18, 9.378, -14.939], [-5.338, 5.958, -14.534], [-2.296, 6.094, -14.512], [-0.195, 0.38, -14.421], [0.417, 8.064, -14.409], [-1.864, 2.06, -13.649], [-5.633, 3.742, -13.325], [1.673, 3.792, -13.028], [2.134, 6.893, -13.04], [0.016, 5.73, -12.984], [-1.767, 7.868, -12.961], [-2.02, 4.248, -12.918], [-3.894, 7.679, -11.751], [-3.665, 11.462, -11.665], [-4.013, 3.89, -11.559], [0.092, 7.917, -11.506], [-0.056, 3.728, -11.374], [-3.829, 9.568, -10.293], [-3.891, 5.83, -10.26], [-0.01, 5.838, -10.213], [-0.026, 1.792, -10.191], [-3.819, 2.022, -10.134], [1.97, 5.789, -8.887], [-1.972, 5.796, -8.867], [-1.956, 9.6, -8.845], [-5.779, 5.794, -8.841], [-1.91, 1.926, -8.766], [-5.785, 3.846, -7.51], [1.923, 3.869, -7.508], [-1.934, 7.696, -7.485], [-1.917, 3.88, -7.486], [1.932, 7.684, -7.48], [-0.003, 7.701, -6.114], [-3.859, 3.854, -6.121], [-3.862, 7.709, -6.117], [0.01, -0.0, -6.114], [0.009, 3.865, -6.114], [-3.854, 1.927, -4.769], [-3.854, 5.781, -4.769], [-3.854, 9.634, -4.769], [0.0, 1.927, -4.769], [0.0, 5.781, -4.769], [1.927, 5.781, -3.406], [-1.927, 1.927, -3.406], [-1.927, 5.781, -3.406], [-1.927, 9.634, -3.406], [-5.781, 5.781, -3.406], [1.927, 7.708, -2.044], [-1.927, 3.854, -2.044], [-1.927, 7.708, -2.044], [-5.781, 3.854, -2.044], [1.927, 3.854, -2.044], [-3.854, 7.708, -0.681], [0.0, 0.0, -0.681], [0.0, 3.854, -0.681], [0.0, 7.708, -0.681], [-3.854, 3.854, -0.681], [-3.854, 9.634, 0.681], [0.0, 1.927, 0.681], [0.0, 5.781, 0.681], [0.0, 9.634, 0.681], [-3.854, 5.781, 0.681], [-1.927, 5.781, 2.044], [-1.927, 9.634, 2.044], [-5.781, 5.781, 2.044], [1.927, 5.781, 2.044], [-1.927, 1.927, 2.044], [-1.927, 7.708, 3.406], [-5.781, 3.854, 3.406], [1.927, 3.854, 3.406], [1.927, 7.708, 3.406], [-1.927, 3.854, 3.406], [0.0, 3.854, 4.769], [0.0, 7.708, 4.769], [-3.854, 3.854, 4.769], [-3.854, 7.708, 4.769], [-3.854, 11.561, 4.769], [-0.034, 5.787, 6.124], [-0.01, 9.632, 6.132], [-3.846, 5.779, 6.138], [-3.828, 9.632, 6.143], [-0.006, 1.922, 6.146], [1.907, 5.802, 7.426], [-5.768, 5.763, 7.488], [-1.955, 1.957, 7.491], [-1.935, 5.797, 7.538], [-1.903, 9.62, 7.545], [1.795, 3.889, 8.793], [2.092, 7.71, 8.798], [-1.969, 3.841, 8.887], [-1.799, 7.701, 8.904], [-5.653, 3.865, 8.92], [-3.923, 7.799, 9.856], [-0.065, 3.703, 10.224], [-7.542, 3.902, 10.261], [-3.794, 3.81, 10.385], [1.332, 7.522, 10.942], [-1.832, 7.661, 11.466], [-4.005, 6.109, 11.517], [-0.446, 5.535, 11.65], [-3.481, 9.468, 11.659], [-0.055, 9.463, 11.679], [-0.148, 2.016, 11.944], [3.308, 7.386, 12.986], [-5.658, 5.301, 13.083], [-2.382, 5.358, 13.124], [0.319, 7.291, 13.173], [-2.293, 2.2, 13.54], [-1.722, 9.845, 13.543], [0.216, 4.035, 13.582], [-4.252, 7.944, 13.586], [-1.958, 7.439, 14.365], [-4.052, 3.931, 14.46], [1.76, 5.827, 14.47], [-0.065, 1.604, 14.574], [-5.862, 6.681, 15.152], [-3.739, 9.955, 15.144], [-1.793, 4.117, 15.183], [-0.094, 8.673, 15.19], [-3.536, 6.006, 15.905], [-0.373, 6.093, 15.922], [2.198, 7.904, 15.952], [-6.126, 4.14, 15.966], [-2.234, 8.652, 16.679], [-0.274, 2.889, 16.762], [-3.469, 2.839, 16.752], [2.317, 4.738, 16.719], [-5.676, 6.084, 17.5], [0.074, 8.019, 17.51], [-2.022, 4.746, 17.503], [-3.953, 10.5, 17.5], [-1.866, 1.512, 18.17], [-3.778, 7.295, 18.163], [-5.56, 2.94, 18.174], [0.23, 4.907, 18.163], [-1.486, 6.702, 19.026], [0.437, 0.917, 19.006], [-4.08, 4.819, 19.007], [1.702, 6.752, 19.019], [-0.186, 9.332, 19.696], [1.746, 3.549, 19.676], [-1.453, 3.499, 19.676], [-3.38, 9.282, 19.689], [-3.671, 6.804, 20.529], [-1.736, 1.032, 20.53], [0.03, 5.337, 20.531], [-5.756, 3.456, 20.533], [0.174, 2.242, 21.19], [-1.781, 8.02, 21.202], [-3.504, 3.608, 21.189], [2.28, 5.51, 21.198], [0.524, 7.348, 21.935], [-5.231, 5.463, 22.025], [-2.056, 5.511, 21.973], [3.716, 7.428, 21.967]]}, "structure_relaxed_in_r2scan": {"lattice_angstrom": [[3.854, 7.707, 0.0], [-7.707, 3.854, 0.0], [2.247, -3.113, 40.131]], "species": ["Ti", "Ti", "Ti", "Ti", "Si", "Si", "Si", "Si", "Si", "Si", "Si", "Si", "Ti", "Ti", "Ti", "Ti", "Ti", "Ti", "Ti", "Ti", "P", "P", "P", "P", "Ti", "P", "P", "Ga", "Ga", "Ga", "Ga", "Ga", "P", "P", "P", "P", "P", "Ga", "Ga", "Ga", "Ga", "Ga", "P", "P", "P", "P", "P", "Ga", "Ga", "Ga", "Ga", "Ga", "P", "P", "P", "P", "P", "Ga", "Ga", "Ga", "Ga", "Ga", "P", "P", "P", "P", "P", "Ga", "Ga", "Ga", "Ga", "Ga", "P", "P", "P", "P", "P", "Ga", "Ga", "Ga", "Ga", "Ga", "P", "P", "P", "P", "P", "Ga", "Ga", "Ga", "Ga", "Ga", "P", "P", "P", "P", "P", "Ga", "Ga", "Ga", "Ga", "Ga", "P", "P", "P", "P", "P", "Ga", "Ga", "Ga", "Ga", "Ga", "Ti", "P", "P", "P", "P", "P", "Ti", "Ti", "Ti", "Ti", "Ti", "Ti", "Ti", "Ti", "Si", "Si", "Si", "Si", "Si", "Si", "Si", "Si", "Ti", "Ti", "Ti", "Ti", "Ti", "Ti", "Ti", "Ti", "Si", "Si", "Si", "Si", "Si", "Si", "Si", "Si", "Ti", "Ti", "Ti", "Ti", "Ti", "Ti", "Ti", "Ti", "Si", "Si", "Si", "Si", "Si", "Si", "Si", "Si", "Ti", "Ti", "Ti", "Ti"], "cartesian_positions_angstrom": [[0.307, 1.518, -17.361], [-4.206, 5.45, -17.359], [1.532, 7.33, -17.339], [-1.625, 7.29, -17.336], [-5.965, 7.278, -16.597], [-1.912, 4.756, -16.589], [-0.217, 9.211, -16.556], [-3.861, 10.53, -16.557], [-5.769, 3.993, -15.996], [-1.783, 1.655, -15.953], [-3.737, 7.547, -15.91], [-0.032, 5.965, -15.789], [-3.5, 3.457, -15.023], [2.24, 5.361, -15.001], [-0.284, 3.498, -14.996], [-2.199, 9.359, -14.945], [-5.334, 5.957, -14.546], [-2.289, 6.121, -14.531], [-0.174, 0.378, -14.426], [0.444, 8.016, -14.385], [-1.872, 2.044, -13.665], [-5.633, 3.72, -13.354], [1.657, 3.774, -13.043], [2.212, 6.786, -13.039], [0.029, 5.75, -12.949], [-1.781, 7.852, -12.935], [-2.053, 4.287, -12.95], [-3.897, 7.664, -11.748], [-3.677, 11.476, -11.675], [-4.015, 3.894, -11.568], [0.097, 7.934, -11.529], [-0.089, 3.736, -11.399], [-3.819, 9.576, -10.287], [-3.895, 5.823, -10.24], [-0.004, 5.864, -10.218], [-0.028, 1.804, -10.188], [-3.814, 2.026, -10.141], [1.961, 5.795, -8.902], [-1.951, 5.795, -8.885], [-1.947, 9.601, -8.854], [-5.784, 5.796, -8.841], [-1.91, 1.927, -8.775], [-5.786, 3.847, -7.505], [1.921, 3.878, -7.504], [-1.93, 7.694, -7.485], [-1.916, 3.882, -7.485], [1.932, 7.686, -7.478], [-0.002, 7.701, -6.125], [-3.856, 3.854, -6.134], [-3.861, 7.709, -6.131], [0.007, -0.001, -6.123], [0.006, 3.863, -6.125], [-3.854, 1.927, -4.769], [-3.854, 5.781, -4.769], [-3.854, 9.634, -4.769], [0.0, 1.927, -4.769], [0.0, 5.781, -4.769], [1.927, 5.781, -3.406], [-1.927, 1.927, -3.406], [-1.927, 5.781, -3.406], [-1.927, 9.634, -3.406], [-5.781, 5.781, -3.406], [1.927, 7.708, -2.044], [-1.927, 3.854, -2.044], [-1.927, 7.708, -2.044], [-5.781, 3.854, -2.044], [1.927, 3.854, -2.044], [-3.854, 7.708, -0.681], [0.0, 0.0, -0.681], [0.0, 3.854, -0.681], [0.0, 7.708, -0.681], [-3.854, 3.854, -0.681], [-3.854, 9.634, 0.681], [0.0, 1.927, 0.681], [0.0, 5.781, 0.681], [0.0, 9.634, 0.681], [-3.854, 5.781, 0.681], [-1.927, 5.781, 2.044], [-1.927, 9.634, 2.044], [-5.781, 5.781, 2.044], [1.927, 5.781, 2.044], [-1.927, 1.927, 2.044], [-1.927, 7.708, 3.406], [-5.781, 3.854, 3.406], [1.927, 3.854, 3.406], [1.927, 7.708, 3.406], [-1.927, 3.854, 3.406], [0.0, 3.854, 4.769], [0.0, 7.708, 4.769], [-3.854, 3.854, 4.769], [-3.854, 7.708, 4.769], [-3.854, 11.561, 4.769], [-0.032, 5.784, 6.11], [-0.015, 9.637, 6.118], [-3.844, 5.778, 6.13], [-3.826, 9.633, 6.136], [-0.003, 1.924, 6.134], [1.907, 5.802, 7.418], [-5.768, 5.759, 7.485], [-1.957, 1.947, 7.476], [-1.932, 5.797, 7.53], [-1.901, 9.618, 7.548], [1.81, 3.888, 8.774], [2.098, 7.71, 8.78], [-1.962, 3.832, 8.862], [-1.769, 7.694, 8.876], [-5.674, 3.867, 8.922], [-3.89, 7.832, 9.833], [-0.055, 3.679, 10.213], [-7.566, 3.878, 10.282], [-3.792, 3.803, 10.373], [1.242, 7.542, 10.892], [-1.847, 7.635, 11.481], [-4.025, 6.158, 11.526], [-0.476, 5.48, 11.67], [-3.468, 9.456, 11.678], [-0.073, 9.478, 11.684], [-0.143, 2.02, 11.963], [3.288, 7.393, 12.949], [-5.626, 5.265, 13.091], [-2.409, 5.363, 13.102], [0.309, 7.266, 13.148], [-2.285, 2.205, 13.565], [-1.695, 9.838, 13.537], [0.222, 4.04, 13.607], [-4.251, 7.968, 13.591], [-1.946, 7.428, 14.384], [-4.039, 3.937, 14.486], [1.759, 5.839, 14.488], [-0.056, 1.597, 14.572], [-5.837, 6.675, 15.149], [-3.734, 9.982, 15.132], [-1.79, 4.132, 15.188], [-0.08, 8.662, 15.179], [-3.532, 6.01, 15.927], [-0.371, 6.083, 15.927], [2.193, 7.918, 15.955], [-6.118, 4.136, 15.964], [-2.228, 8.66, 16.68], [-0.262, 2.887, 16.756], [-3.463, 2.84, 16.75], [2.324, 4.741, 16.72], [-5.677, 6.08, 17.509], [0.068, 8.026, 17.515], [-2.02, 4.733, 17.519], [-3.955, 10.499, 17.51], [-1.863, 1.515, 18.178], [-3.774, 7.301, 18.168], [-5.551, 2.947, 18.18], [0.239, 4.908, 18.166], [-1.497, 6.704, 19.031], [0.43, 0.919, 19.018], [-4.078, 4.816, 19.023], [1.699, 6.747, 19.027], [-0.181, 9.33, 19.714], [1.75, 3.55, 19.681], [-1.442, 3.502, 19.687], [-3.382, 9.287, 19.693], [-3.684, 6.805, 20.543], [-1.738, 1.021, 20.549], [0.023, 5.339, 20.542], [-5.766, 3.441, 20.553], [0.181, 2.237, 21.202], [-1.781, 8.02, 21.215], [-3.5, 3.614, 21.193], [2.279, 5.521, 21.217], [0.514, 7.347, 21.956], [-5.24, 5.456, 22.026], [-2.062, 5.509, 21.971], [3.72, 7.419, 22.013]]}}], "notes_on_the_results": {"notes": ["in cells 1 and 2 the two interfaces together are rich in the semiconductor's anions, as the search could choose among a face's endings and add atoms; a real contact with fewer to draw on could have another barrier", "in 1 of its 2 cells the two crystals have mixed, so the interface isn't abrupt: the barrier there is that of the mixed layer found, and not of the contact's own crystal and face, and the interface energy includes the heat of that reaction, as far as this thin cell and short search let it go", "the search could add or remove atoms at the chemical potentials given, as if from a reservoir, and the interface energy includes what that gained; had the two crystals been their only source, with pure elements left over, the same cells would give 1.93 J/m², or less if those elements reacted in turn"]}, "run_times": ["structure search with the learned potential PET-MAD, 4 runs (121 to 187 atoms): 735 to 1,129 s each on 16 vCPUs (AMD EPYC).", "r²SCAN relaxation in our DFT code, 2 runs (170 to 176 atoms): 141 to 827 s each on 16 vCPUs (AMD EPYC).", "r²SCAN single point in our DFT code (176 atoms): 1,291 s on 16 vCPUs (AMD EPYC).", "r²SCAN single point in our DFT code (170 atoms): 297 s on 16 vCPUs (AMD EPYC)."]}